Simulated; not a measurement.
{"formula": "Li7N2Cl", "space_group": "R-3m", "property": "orbital make-up of the electronic states", "method": {"name": "r²SCAN, with Löwdin's projections of the states", "program": "our DFT code", "known_error": "In our tests on 61 crystals, our DFT code and VASP agreed within 0.05 eV on a centre and 1 point on a share nine times in ten, but another choice of orbitals often changes a share by 10 to 60% of itself, and typically moves a centre by 0.1 eV, or by 0.3 for an early metal's d and 0.7 for a metal's p."}, "notes": ["Our DFT code projects the states on free atoms' orbitals, made orthogonal by Löwdin's method, and our own script averages over energy, so counts and shares are approximate.", "A shell's centre is the mean energy of the middle 80% of its filled states, over all its element's atoms, and its marks are the means around their 10% and 90% points. Its count includes its share of the bonds, so a formally empty shell has one too.", "What a shell has below the lowest energy that is counted, as in the 2s bands of N, O and F, is left out, so its count can be short.", "Energies are from the valence-band top, and states are counted down to −12 eV. A shell may have gaps between its marks, so its centre is a mean and needn't be a level. Weight in a distant band can pull a mark far out, and the centre too.", "The shares of the highest filled and the lowest empty state are means over any states that are degenerate with them. Those within 0.3 eV can differ, since a flatter band nearby can outweigh that state.", "The remaining notes are on the crystal's structure and ground state.", "The gap in r²SCAN is typically 20 to 30% too narrow, by our tests."], "caution": "Some of these results are doubtful; see the notes after them.", "values": {"filled_shells": {"N 2p": {"electrons_per_atom": 4.9, "centre_eV": -1.09, "lower_mark_eV": -1.9, "upper_mark_eV": -0.5}, "Cl 3p": {"electrons_per_atom": 5.7, "centre_eV": -5.5, "lower_mark_eV": -6.4, "upper_mark_eV": -4.6}}, "shares_within_0.3_eV_of_the_valence_band_top_percent": {"N 2p": 94, "the rest": 5}, "shares_within_0.3_eV_of_the_conduction_band_bottom_percent": {"N 2p": 5, "the rest": 95}, "shares_of_the_highest_filled_state_percent": {"N 2p": 96, "the rest": 4}, "shares_of_the_lowest_empty_state_percent": {"N 2p": 1, "the rest": 99}}, "structure": {"cell": {"a": 3.615, "c": 31.325}, "sites": [["Li", "3a", 0, 0, 0], ["Li", "6c", 0, 0, 0.1224], ["Li", "6c", 0, 0, 0.2778], ["Li", "6c", 0, 0, 0.4], ["N", "6c", 0, 0, 0.0615], ["Cl", "3b", 0, 0, 0.5]], "relaxed_in": "r²SCAN", "starting_structure": "a calculated one from the Alexandria database"}, "ground_state": {"method": "r²SCAN", "program": "our DFT code", "energy_above_hull_meV_per_atom": 1, "magnetic_order": "none"}, "notes_on_the_results": {"notes": ["The rest of the states lies in shells that aren't named, such as most elements' outer s, or in no orbital, as between the atoms. At the conduction-band bottom it is so large that the named shells are a poor description. Most metals' empty p shells aren't projected on, so their neighbours' counts and shares take in part of that weight."]}, "run_times": {"this_property": ["Our DFT code, r²SCAN single point with density of states (10 atoms, 8×8×8 k-mesh, 18×18×18 k-mesh for the density of states): 10 s on 16 vCPUs (Intel Xeon)."]}}